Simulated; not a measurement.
{"formula": "CaAcAl3O7", "space_group": "P2_1", "property": "refractive index and optical absorption", "method": {"name": "r²SCAN by independent particles, moved to HSE06's gap, without excitons, local fields, phonons or spin–orbit coupling", "program": "dft", "known_error": "In our tests on 54 crystals with direct gaps over 1.2 eV, it missed the refractive index measured below the gap by 3% on average, while Abbe numbers were about a quarter too high, and absorption near the edge was often only half the measured."}, "notes": ["The remaining notes are on the crystal's structure and ground state.", "The gap in r²SCAN is typically 20 to 30% too narrow, by our tests."], "caution": "Some of these results are doubtful; see the notes after them.", "structure": {"cell": {"a": 5.225, "b": 7.884, "c": 7.857, "beta": 90.77}, "sites": [["Ca", "2a", 0.0192, 0, 0.4167], ["Al", "2a", 0.4602, 0.4755, 0.8783], ["Al", "2a", 0.4641, 0.1889, 0.5935], ["Al", "2a", 0.4984, 0.8309, 0.7563], ["Ac", "2a", 0.0028, 0.6675, 0.0987], ["O", "2a", 0.2039, 0.6846, 0.3966], ["O", "2a", 0.2085, 0.9653, 0.1136], ["O", "2a", 0.3068, 0.6719, 0.846], ["O", "2a", 0.3119, 0.408, 0.0711], ["O", "2a", 0.3157, 0.2289, 0.3964], ["O", "2a", 0.316, -0.0001, 0.6694], ["O", "2a", 0.3232, 0.3435, 0.7248]], "relaxed_in": "r²SCAN", "starting_structure": "a guess, made by putting other elements into another crystal's structure, and relaxing or resizing it with learned potentials"}, "values": {"refractive_index_at_long_wavelengths": 1.72, "electronic_permittivity": 2.96, "refractive_index_at_589_nm": 1.74, "birefringence_at_long_wavelengths": 0.004, "birefringence_at_589_nm": 0.005, "abbe_number": 57, "onset_of_direct_absorption_at_1_per_μm_eV": 5.95, "onset_above_band_gap_eV": 0.25, "onset_of_direct_absorption_at_10_per_μm_eV": 7.04, "direct_absorption_at_589_nm_per_μm": 0, "efficiency_of_an_ideal_solar_cell_0.5_μm_thick_by_direct_absorption_percent": 0.0}, "ground_state": {"method": "r²SCAN", "program": "dft", "energy_above_hull_meV_per_atom": 3, "magnetic_order": "none"}, "notes_on_the_results": {"notes": ["Every transition is moved up by 0.96 eV, which makes the least direct gap 5.80 eV, as in HSE06. The band gap in HSE06 is 5.71 eV, and without phonons nothing is absorbed between the two.", "The transition across r²SCAN's least direct gap, at Γ, is weak: its Kane energy 2|p|²/m is 0.84 eV, as a mean over polarisations. The first transition at that point whose mean Kane energy is 1 eV or more lies 0.14 eV higher.", "Some polarisation reaches 1 per μm at 5.84 eV, and at 6.40 eV all of them do, a spread of 0.55 eV. The first polarisation lies along b and the last at 3° from a, 90° apart.", "Up to 13 eV, the mean ε₂, smoothed by 0.1 eV, has a peak of 4.1 at 9.9 eV.", "Spin–orbit coupling, which is left out, narrows the least direct gap by 0.10 eV, and may move the onsets by as much.", "The onsets share the error of HSE06's gap. In our tests on crystals other than halides to which it gave 4 to 6 eV, HSE06 missed 14 measured band gaps by 0.4 eV on average, nearly always too narrow, and 28 edges of absorption by as much, either way."]}, "run_times": {"this_property": ["HSE06 single point with band energies (24 atoms, 16 k-points, bands at 4 k-points): 23 s on 16 vCPUs (AMD EPYC).", "r²SCAN single point with independent-particle optics, 2 runs (24 atoms, 54 k-points): 1.9 min (1 k-point for the optics, 79 empty bands) and 31 min (105 empty bands, k·p interpolation between the k-points) on 4 vCPUs (Intel Xeon).", "Together these used 2.3 vCPU-hours."]}}